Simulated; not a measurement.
{"formula": "Rh3H8", "space_group": "Pm-3m", "property": "electric field gradients and quadrupole couplings", "method": {"name": "r²SCAN", "program": "dft", "known_error": "In our tests on 74 crystals, 83 quadrupole couplings of various elements lay typically 10% from the measured ones, and within 25% four times in five, though small ones can be far off."}, "notes": ["The gradients are for atoms at rest. Vzz is the tensor's principal value of largest size. A coupling is the size of eQVzz/h, for the isotope's tabulated quadrupole moment Q (Stone, IAEA, INDC(NDS)-0833, 2021).", "Our tests had no ²H."], "caution": "Some of these results are doubtful; see the notes after them.", "values": {"sites": {"Rh": {"Vzz_1e21_V_per_m2": 2.28, "asymmetry": 0.0}, "H": {"Vzz_1e21_V_per_m2": -0.38, "asymmetry": 0.0, "Vzz_axis": "along ⟨111⟩", "isotope": "2H", "quadrupole_coupling_size_MHz": 0.027, "highest_NQR_line_MHz": 0.02}}}, "structure": {"cell": {"a": 4.198}, "sites": [["Rh", "3c", 0, 0.5, 0.5], ["H", "8g", 0.2514, 0.2514, 0.2514]], "relaxed_in": "r²SCAN", "starting_structure": "a calculated one, made by putting other elements into a structure from the Materials Project or the Crystallography Open Database and relaxing it with the learned potential PET-OMat"}, "ground_state": {"method": "r²SCAN", "program": "dft", "energy_above_hull_meV_per_atom": 8, "magnetic_order": "none"}, "notes_on_the_results": {"notes": ["Among the atoms of H, Vzz lies along 4 different directions.", "At Rh, a coarser mesh of k-points may change the gradient by up to a quarter, or by 0.04 × 10²¹ V/m² where it is small.", "The remaining notes are on the crystal's structure and ground state.", "The crystal lies 8 meV per atom above another structure of this formula, one from our own calculations in space group I4/mmm."]}, "run_times": {"this_property": ["r²SCAN single point with electric field gradients, 2 runs (11 atoms): 10 s (2,916 k-points) and 10 s (1,372 k-points) on 4 vCPUs (Intel Xeon)."]}}